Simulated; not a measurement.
{"formula": "WNi3Pt4", "space_group": "I4/mmm", "property": "magnetic ground state among collinear orders", "method": {"name": "r²SCAN", "program": "dft", "known_error": "On metals of V to Ni other than oxides and halides in our tests, it told rightly whether a magnet has a net moment or is an antiferromagnet in 82 of 96, made strong magnets' net moments 14% too large on average, and gave moments to 13 of 22 that have no magnetic order. Its competing phases and elements may have used any of our builds. Put on one zero, their energies agreed within 0.13 meV per atom in nine of ten, but about one magnetic run in fifty ended in another state."}, "notes": ["The moments are spins alone, and a site's is that within a sphere whose radius is about 0.4 of its atom's shortest bond.", "A label such as Ni2 counts that element's sites, in the structure's order.", "The values with spin–orbit coupling rest on a further run, with no atom moved and the spins started along c. All the others leave it out.", "Plain r²SCAN's moments in the antiferromagnetic metals that we tested were about right where the measured ones are large, but 1 to 2 μB too high where those are about 2 μB or less. Plain r²SCAN also gives moments, small or large, to many metals that have no magnetic order."], "caution": "Some of these results are doubtful; see the notes after them.", "values": {"magnetic_order": "antiferromagnetic", "kind_of_order_is_decided_in_this_method": false, "net_moment_μB_per_formula_unit": 0.0, "site_moments_μB": {"Ni2": [0.82, -0.82], "Pt": [0.11, -0.11]}, "with_spin_orbit": {"sizes_of_spin_moments_μB": {"Ni": {"from": 0.0, "to": 0.78}}}, "without_it_on_the_same_k_points": {"sizes_of_spin_moments_μB": {"Ni": {"from": 0.0, "to": 0.83}}}, "list_of_orders": [{"order": "the ground state's order (spins opposed in none of the Ni2–Ni2 pairs at 2.72 Å and all at 7.30 Å)", "energy_meV_per_magnetic_atom": -3.7}, {"order": "parallel spins (0.3 to 0.9 μB on Ni)", "energy_meV_per_magnetic_atom": 0}, {"order": "spins opposed in half of the Ni2–Ni2 pairs at 2.72 Å, all of the Ni1–Ni2 pairs at 3.65 Å and none of the Ni2–Ni2 pairs at 7.30 Å", "energy_meV_per_magnetic_atom": 0.4}, {"order": "spins opposed in all of the Ni2–Ni2 pairs at 2.72 Å and none at 7.30 Å (0.6 μB on only 2/3 of the Ni)", "energy_meV_per_magnetic_atom": 37}]}, "structure": {"cell": {"a": 3.842, "c": 14.803}, "sites": [["W", "2a", 0, 0, 0], ["Ni", "2b", 0, 0, 0.5], ["Ni", "4e", 0, 0, 0.2536], ["Pt", "8g", 0, 0.5, 0.1249]], "relaxed_in": "r²SCAN", "starting_structure": "a calculated one from the Alexandria database"}, "ground_state": {"method": "r²SCAN", "program": "dft", "energy_above_hull_meV_per_atom": 42}, "notes_on_the_results": {"notes": ["By their coarse meshes of k-points, the list's energies can be several meV off.", "The magnetic order is undecided, since the lowest states are too close to rank with confidence. One of them has a net moment of 2.4 μB per formula unit, and the values are for another. Spins are parallel out to 6.08 Å, and opposed in all of the Ni2–Ni2 pairs at 7.30 Å and in all at 7.51 Å. The spins form alternating (001) layers, 7.4 Å apart.", "This is the lowest state found from 12 collinear starts. The list's distances and energies, per magnetic atom, are from rougher runs with fewer k-points, on the structure relaxed from parallel spins. With the full k-points, and relaxed only where that promised a gain, this state lies 3.0 meV per magnetic atom below parallel spins. Relaxing this order promised next to no gain, so its structure is the one to which the parallel start relaxed. The list leaves out further states, from +13.2 up. The atoms that count as magnetic here are 2/3 of the Ni."]}}